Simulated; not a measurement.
{"formula": "BaAlBi2", "space_group": "Cmcm", "property": "Bader charges", "method": {"name": "r²SCAN+rVV10, with Bader's analysis of the density", "program": "our DFT code", "known_error": "In our tests on over 100 crystals, our DFT code's and VASP's mean charges of an element differed by 0.01 e in the median, and by about 0.3 e at most, in perchlorates, where our DFT code's match a calculation with all the electrons."}, "notes": ["Sites are numbered by element in the order of the structure's list, and are given only where an element's atoms differ by 0.05 e or more.", "A Bader charge is not an oxidation state: in a salt it's usually smaller, and in an alloy it also counts how the atoms share the space.", "Our own script averages the atoms' charges, and gives any maximum of the density on a bond between two like atoms of a non-metal or metalloid to those atoms.", "Electrons between the atoms, as in an electride, count as an atom's unless the density has a maximum there.", "The values leave out spin–orbit coupling."], "values": {"mean_charges_e": {"Ba": 1.31, "Al": 0.95, "Bi": -1.13}, "charges_of_unlike_sites_e": {"Bi1": -1.08, "Bi2": -1.19}, "mean_basin_volumes_Å3": {"Ba": 30.8, "Al": 15.8, "Bi": 43.7}}, "structure": {"cell": {"a": 5.25, "b": 18.017, "c": 5.668}, "sites": [["Ba", "4c", 0, 0.1004, 0.25], ["Al", "4c", 0, 0.306, 0.25], ["Bi", "4c", 0, 0.4601, 0.25], ["Bi", "4c", 0, 0.7427, 0.25]], "relaxed_in": "r²SCAN+rVV10", "starting_structure": "a calculated one from the Alexandria database"}, "ground_state": {"method": "r²SCAN+rVV10", "program": "our DFT code", "energy_above_hull_meV_per_atom": 78, "magnetic_order": "none"}, "notes_on_the_results": {"notes": ["The remaining notes are on the crystal's structure and ground state.", "Spin–orbit coupling takes the ground state's density of states at the Fermi level from 0.31 to 0.39 per eV per atom."]}, "run_times": {"this_property": ["Our DFT code, r²SCAN+rVV10 single point with Bader charges (8 atoms, 400 k-points): 12 s on 16 vCPUs (AMD EPYC)."]}}